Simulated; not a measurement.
{"formula": "Na3La5Cl18", "space_group": "P-6", "property": "band gap", "method": {"name": "HSE06, without phonons or spin–orbit coupling, but for the values that name the coupling", "program": "dft"}, "structure": {"cell": {"a": 7.546, "c": 12.989}, "sites": [["Na", "1a", 0, 0, 0], ["Na", "2h", "1/3", "2/3", 0.1489], ["La", "1f", "2/3", "1/3", 0.5], ["La", "2g", 0, 0, 0.3325], ["La", "2i", "2/3", "1/3", 0.1638], ["Cl", "3j", 0.4272, 0.0413, 0], ["Cl", "3k", 0.0288, 0.7516, 0.5], ["Cl", "6l", 0.0235, 0.7486, 0.1698], ["Cl", "6l", 0.4199, 0.0513, 0.3338]], "relaxed_in": "r²SCAN+rVV10", "starting_structure": "a calculated one from the Materials Project"}, "values": {"band_gap_eV": 5.74, "gap_type": "indirect, but nearly direct", "valence_top_at": "M", "conduction_bottom_at": "Γ", "least_direct_gap_eV": 5.76, "least_direct_gap_at": "Γ", "band_gap_with_spin_orbit_eV": 5.68}, "ground_state": {"method": "r²SCAN+rVV10", "program": "dft", "energy_above_hull_meV_per_atom": 9, "band_gap_eV": 4.35, "magnetic_order": "none"}, "notes_on_the_results": {"notes": ["The gap with spin–orbit coupling is HSE06's, less the 0.06 eV that the coupling takes from the gap in r²SCAN on this structure."], "on_the_method": {"known_error": "In our tests on ten ionic halides to which it gave 4 to 6 eV, HSE06 was 1.1 to 2.6 eV narrower than the measured band gap."}}, "run_times": {"this_property": ["HSE06 single point with band energies (26 atoms, 18 k-points, bands at 3 k-points): 76 s on 16 vCPUs (Intel Xeon).", "r²SCAN single point (26 atoms, 18 k-points): 20 s on 4 vCPUs (Intel Xeon).", "r²SCAN single point (26 atoms, 75 k-points): 16 s on 16 vCPUs (Intel Xeon).", "r²SCAN single point with band energies, 2 runs (26 atoms, 18 k-points): 19 s (bands at 15 k-points) and 24 s (bands at 25 k-points) on 16 vCPUs (Intel Xeon).", "r²SCAN+SOC single point with band energies (26 atoms, 18 k-points, with a search for the band edges over many further k-points): 2.5 min on 16 vCPUs (Intel Xeon).", "Together these used 77 vCPU-minutes.", "Of these, the runs added for a study of the band edges with spin–orbit coupling (methods run: r²SCAN, r²SCAN+SOC) used 56 vCPU-minutes.", "A calculation may also rest on runs that weren't added for it."]}}